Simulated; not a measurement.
{"step": "SiH2N(CH3)2* → N(CH3)2* + SiH2*", "face": "δ-Ni₂Si(100)", "about": "Part of a network of reactions for the thermal atomic layer deposition of Ni2Si on itself. The slab was cut from the crystal at rev-vdW-DF2's lattice (a = 5.016, b = 3.715, c = 7.040 Å), and is 6.9 Å thick, with its lowest 44% of atoms held and Ni outermost. In rev-vdW-DF2 it had the lowest surface energy, by only 1 to 3%, of 57 endings of 9 low-index faces that aren't polar, each in its smallest cell, at chemical potentials midway between those of the film's equilibria with its two neighbouring solids. In rev-vdW-DF2's tests of this slab with Cl, CO and an adatom, a finer k-mesh than the energies' moved an energy of adsorption by up to 0.007 eV (0.5%), a wider cell (where the site was the same) by 0.009 eV (0.7%), and more held layers by 0.07 eV (5.0%), where the percentages are of those energies' mean size. The film is taken to be this form of the crystal, though it may grow in another, or be amorphous.", "method": "Plane-wave PAW DFT in our DFT code. rev-vdW-DF2 made the structures and vibrations, from starts that learned potentials proposed, and r²SCAN+rVV10, optB88-vdW and RPBE are single points on those structures. optB88-vdW is close kin to rev-vdW-DF2, so their agreement shows little, and RPBE has no dispersion, so it binds large fragments too weakly. A star marks what is adsorbed. Each fragment is alone in its cell on a clean face, where a film that grows is crowded and rough. Energies are electronic, with no zero-point energy unless they say so. The slab is Ni48Si24, with its lowest 32 atoms held, in a cell of 1.05 nm² by 25 Å, with a dipole correction. Its k-mesh is 2×2 shifted for structures and 3×3 for energies, which are extrapolated from a Gaussian smearing of 0.2 eV. Each energy had a search for lower electronic states. rev-vdW-DF2's also tested for a magnet, and the other methods have spin only where it found one. Wavenumbers are with the slab held still, so by the reduced mass the stretch of a bond to one of its atoms is too low, by up to about half where that atom is much the lighter. Reactants and products are each at their lowest found, and apart, from runs that aren't among those timed here. Atoms count as bonded within 1.22 times the sum of their covalent radii plus 0.1 Å, and hollows of different stacking aren't told apart.", "search": "The learned potential PET-MAD began 18 scans and 40 guesses with the bonds half made, and refined the lowest, which it also tried at 24 other places. Another learned potential climbed from 32 copies of the lowest tops. DFT tried 4 of the lowest paths, and a lower one may exist. Moves between sites and conformers are taken to be faster than the step. One calculator jumped between all these structures, which is the likely cause of any warning on its trajectory's energy.", "known_errors": ["Against 15 barriers of small molecules on Ru, Rh, Ir and NiAl, derived from measurements (three are those of functionals that match molecular beams, one of them RPBE), the mean absolute error was 0.41 eV (46% of the mean size) in rev-vdW-DF2, 0.50 (55%) in r²SCAN+rVV10, 0.35 (39%) in optB88-vdW and 0.16 (18%) in RPBE. On average rev-vdW-DF2 put the 7 from the gas 0.56 eV (77%) too low, the 5 splittings on the surface 0.29 eV (31%) too low and the 3 recombinations 0.28 eV (22%) too high. In rev-vdW-DF2, 29 differences between them of over 0.2 eV (0.87 on average) were 58% off, and 86% had the right sign. So rev-vdW-DF2 missed our pass mark (0.2 eV and 25%, with differences under 50% off and 85% right in sign). RPBE met it. Trends between faces are barely tested. No measured case had a halogen, a precursor or a large ligand, or was on Mo or a silicide.", "A random 162 steps were searched again on PET-MAD alone, about three times as hard and from another seed. In rev-vdW-DF2 its top was over 0.1 eV lower (about 14% of a typical barrier) in 24, and that much higher in 11. Only 10 of the lower ones were converged saddles that lead to the products, and those were at most 0.5 eV lower.", "As a test of the program alone, VASP made r²SCAN+rVV10 single points on the same structures for 1099 steps of smaller fragments without spin. Its barriers differed from our DFT code's by a mean 0.004 eV (0.6% of their mean size), and by at most 0.03."], "outcome": "The top is a saddle that was converged on DFT's forces, with a negative curvature along its mode. DFT relaxations from its two sides gave the structures before and after it. Those could stop at 0.05 eV/Å, so either may be a shelf and no true minimum.", "top_above_the_reactants_eV": {"rev-vdW-DF2": 1.23, "r²SCAN+rVV10": 1.33, "optB88-vdW": 1.2, "RPBE": 1.48, "range": "0.28 eV, 21% of their mean size (0.13 eV without RPBE)"}, "reaction_energy_eV": {"rev-vdW-DF2": 0.54, "r²SCAN+rVV10": 0.61, "optB88-vdW": 0.51, "RPBE": 0.77, "range": "0.26 eV, 43% of their mean size (0.10 eV without RPBE)", "signs": "agree"}, "rates": {"about": "By transition-state theory, at kT/h over the highest in free energy of the top and the two sides, with no tunnelling, diffusion or count of equivalent paths. Where two fragments meet, a constant is per site, and is to be multiplied by both coverages. The adsorbate's atoms vibrate harmonically on a rigid slab, with imaginary modes and those under 50 cm⁻¹ raised to that, which understates the entropy of what is loosely bound.", "°C": [200, 300, 400], "forward": {"rev-vdW-DF2_zero_point_change_to_the_top_eV": -0.03, "rev-vdW-DF2_prefactor_over_the_top_at_300_°C_per_s": "2.1e+12", "log10_rate_constant_per_s": {"rev-vdW-DF2": [-0.5, 1.8, 3.4], "r²SCAN+rVV10": [-1.6, 0.9, 2.6], "optB88-vdW": [-0.2, 2.0, 3.6], "RPBE": [-3.2, -0.5, 1.5], "range": [3.0, 2.5, 2.1], "range_without_RPBE": [1.4, 1.1, 1.0]}}, "backward": {"rev-vdW-DF2_zero_point_change_to_the_top_eV": -0.02, "rev-vdW-DF2_prefactor_over_the_top_at_300_°C_per_s": "7.7e+12", "log10_rate_constant_per_s": {"rev-vdW-DF2": [5.8, 7.0, 7.9], "r²SCAN+rVV10": [5.4, 6.7, 7.7], "optB88-vdW": [5.8, 7.0, 7.9], "RPBE": [5.5, 6.8, 7.8], "range": [0.4, 0.3, 0.2], "range_without_RPBE": [0.4, 0.3, 0.2]}}}, "in_rev-vdW-DF2": {"apart": {"SiH2N(CH3)2*": "Si to 3 Ni; H to 1 Ni (×2)", "N(CH3)2*": "N to 1 Ni and 1 Si", "SiH2*": "Si to 3 Ni and 2 Si; H to 1 Ni"}, "along_the_path": {"before": {"eV_against_the_top_on_the_structures_mesh": -0.61, "parting_N5–Si10_Å": 1.89, "bonded": "N to 1 Si; Si to 3 Ni and 1 Si; H to 1 Ni"}, "top": {"eV_against_the_top_on_the_structures_mesh": 0.0, "parting_N5–Si10_Å": 2.79, "bonded": "N to 1 Si; Si to 3 Ni and 1 Si; H to 1 Ni"}, "after": {"eV_against_the_top_on_the_structures_mesh": -0.49, "parting_N5–Si10_Å": 3.64, "bonded": "N to 1 Ni and 1 Si; Si to 3 Ni and 1 Si; H to 1 Ni"}}, "at_the_top": {"bonds_to_the_slab_Å": {"N5–Si(s)": [1.81], "Si10–Ni(s)": [2.22, 2.22, 2.46], "Si10–Si(s)": [2.77], "H11–Ni(s)": [1.58]}, "own_bonds_Å": {"C1–N5": 1.46, "N5–C6": 1.46, "Si10–H11": 1.7, "Si10–H12": 1.5}, "bader_charge_e": -0.32, "bader_charges_e": {"C1": 0.31, "N5": -1.35, "C6": 0.32, "Si10": 1.39}, "work_function_eV": {"clean": 4.95, "with_it": 4.44}, "d_band_centre_of_the_bonded_atoms_when_clean_eV": -1.52, "largest_move_of_a_slab_atom_Å": 0.28, "wavenumbers_cm-1": "122i 84 120 139 175 238 257 264 275 305 315 459 502 540 621 916 1029 1062 1101 1105 1124 1218 1382 1403 1414 1426 1429 1447 1597 2082 2875 2881 2930 2939 3003 3014", "structure_Å": "C1 0.00 0.00 2.20; H2 1.00 0.14 1.76; H3 -0.02 0.47 3.20; H4 -0.18 -1.09 2.32; N5 -1.03 0.60 1.35; C6 -2.34 0.53 2.00; H7 -2.28 1.01 2.99; H8 -2.67 -0.52 2.14; H9 -3.10 1.06 1.40; Si10 -0.76 3.37 1.17; H11 0.85 3.00 1.57; H12 -1.28 3.03 2.53; Si(s) -0.65 0.88 -0.40; Ni(s) -1.15 2.99 -1.23; Si(s) 0.46 4.77 -0.89; Ni(s) 1.00 2.64 0.03; Ni(s) -1.72 5.01 0.02"}}, "run_times": ["a search for a fragment's poses with the learned potential PET-MAD (84 atoms): 355 s on 16 vCPUs (AMD EPYC).", "a search for a step's saddles with the learned potential PET-MAD (84 atoms): 852 s on 16 vCPUs (AMD EPYC).", "rev-vdW-DF2 search for a saddle and its ends in our DFT code, with the learned potential PET-MAD choosing the steps, 2 runs (84 atoms): 462 to 2,176 s each on 16 vCPUs (Intel Xeon).", "rev-vdW-DF2 relaxation of a slab in our DFT code (72 atoms): 23 s on 16 vCPUs (AMD EPYC).", "rev-vdW-DF2 single point on a slab in our DFT code, with a search for lower electronic states, 3 runs (72 to 84 atoms): 17 to 247 s each on 16 vCPUs (AMD EPYC).", "r²SCAN+rVV10 single point on a slab in our DFT code, with a search for lower electronic states, 2 runs (72 to 84 atoms): 100 to 239 s each on 16 vCPUs (AMD EPYC, Intel Xeon).", "optB88-vdW single point on a slab in our DFT code, with a search for lower electronic states, 2 runs (72 to 84 atoms): 37 to 62 s each on 16 vCPUs (AMD EPYC).", "RPBE single point on a slab in our DFT code, with a search for lower electronic states, 2 runs (72 to 84 atoms): 30 to 50 s each on 16 vCPUs (AMD EPYC, Intel Xeon).", "searches for saddles and their ends with a learned potential, and not DFT (84 atoms): 32 s on one shared H100.", "rev-vdW-DF2 force constants of an adsorbate by finite differences in our DFT code, 2 runs (84 atoms): 616 to 681 s each on 16 vCPUs (AMD EPYC, Intel Xeon)."]}